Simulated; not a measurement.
{"formula": "RbCuThTe3", "space_group": "Cmcm", "property": "Bader charges", "method": {"name": "r²SCAN+rVV10, with Bader's analysis of the density", "program": "our DFT code", "known_error": "In our tests on over 100 crystals, our DFT code's and VASP's mean charges of an element differed by 0.01 e in the median, and by about 0.3 e at most, in perchlorates, where our DFT code's match a calculation with all the electrons."}, "notes": ["Sites are numbered by element in the order of the structure's list, and are given only where an element's atoms differ by 0.05 e or more.", "A Bader charge is not an oxidation state: in a salt it's usually smaller, and in an alloy it also counts how the atoms share the space.", "Our own script averages the atoms' charges, and gives any maximum of the density on a bond between two like atoms of a non-metal or metalloid to those atoms.", "The values leave out spin–orbit coupling.", "The remaining notes are on the crystal's structure and ground state.", "r²SCAN+rVV10 puts Cu's and Ag's filled d levels too high, so such a compound's gap is typically 0.6 to 1.1 eV too narrow, and can close.", "With spin–orbit coupling a gap in r²SCAN+rVV10 is usually too narrow, so it needn't be nearer the real one than the gap without."], "values": {"mean_charges_e": {"Rb": 0.8, "Cu": 0.16, "Th": 2.03, "Te": -1.0}, "charges_of_unlike_sites_e": {"Te1": -0.96, "Te2": -1.01}, "mean_basin_volumes_Å3": {"Rb": 28.7, "Cu": 16.9, "Th": 23.3, "Te": 45.1}}, "structure": {"cell": {"a": 4.427, "b": 15.89, "c": 11.613}, "sites": [["Rb", "4c", 0, 0.2551, 0.25], ["Cu", "4c", 0, 0.5317, 0.25], ["Th", "4a", 0, 0, 0], ["Te", "4c", 0, 0.9342, 0.25], ["Te", "8f", 0, 0.3701, 0.5668]], "relaxed_in": "r²SCAN+rVV10", "starting_structure": "a calculated one from the Alexandria database"}, "ground_state": {"method": "r²SCAN+rVV10", "program": "our DFT code", "energy_above_hull_meV_per_atom": 0, "magnetic_order": "none"}, "run_times": {"this_property": ["Our DFT code, r²SCAN+rVV10 single point with Bader charges (12 atoms, 120 k-points): 35 s on 4 vCPUs (Intel Xeon)."]}}